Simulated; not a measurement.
{"formula": "HgGa2Cl8", "space_group": "C2/m", "property": "effective masses", "method": {"name": "r²SCAN+rVV10 without spin–orbit coupling or phonons, as the bare bands' conductivity masses, averaged over each edge's carriers at 300 K", "program": "The DFT code and BoltzTraP2 26.3.1", "known_error": "We have no test on bands as narrow as its holes', whose masses depend strongly on the functional, and whose real carriers often hop as small polarons, while in our tests the electrons' masses of 12 semiconductors were 8% off HSE06's."}, "notes": ["A carrier's mass is the harmonic mean over directions.", "The distance to the next band is the least at one k-point, among the states within 0.1 eV of the edge.", "Spin–orbit coupling on its heavy atoms can change the masses markedly.", "The remaining notes are on the crystal's structure and ground state.", "The crystal lies 9 meV per atom above another structure of this formula, one built by analogy with a form of CdGa₂Cl₈, in space group Pc.", "The gap of a halide in r²SCAN+rVV10 is typically 25 to 35% too narrow, by our tests."], "caution": "The crystal's structure or ground state is in some doubt; see the notes after the results.", "structure": {"cell": {"a": 12.915, "b": 7.516, "c": 6.121, "beta": 95.22}, "sites": [["Hg", "2a", 0, 0, 0], ["Ga", "4i", 0.1848, 0, 0.6314], ["Cl", "4i", 0.1799, 0, 0.2716], ["Cl", "4i", 0.3442, 0, 0.7576], ["Cl", "8j", 0.0939, 0.2268, 0.7468]], "relaxed_in": "r²SCAN+rVV10", "starting_structure": "a calculated one from the Open Quantum Materials Database"}, "values": {"electron_mass_mₑ": 0.98, "electron_masses_by_direction_mₑ": {"at 7° from a": 0.71, "along b": 1.2, "at 7° from the normal to the ab plane": 1.2}, "electron_density_of_states_mass_mₑ": 0.93, "effective_density_of_conduction_states_at_300_K_per_cm3": 2.2e+19, "conduction_bottom_at": "Γ", "distance_to_the_next_conduction_band_eV": 1.67, "hole_mass_mₑ": 9.4, "hole_masses_by_direction_mₑ": {"along b": 7.8, "at 3° from [10−1]": 8.1, "at 21° from the normal to the ab plane": 15}, "hole_density_of_states_mass_mₑ": 12, "effective_density_of_valence_states_at_300_K_per_cm3": 1e+21, "valence_top_at": "Γ", "distance_to_the_next_valence_band_eV": 0.0}, "ground_state": {"method": "r²SCAN+rVV10", "program": "dft", "energy_above_hull_meV_per_atom": 9, "magnetic_order": "none"}, "notes_on_the_results": {"notes": ["The remaining notes are on the crystal's structure and ground state.", "The crystal's relaxation moved far from the starting structure."]}, "run_times": {"this_property": ["r²SCAN+rVV10 single point with band energies, 5 runs (11 atoms, 30 k-points): from 6 s (bands at 57 k-points) to 18 s (bands at 320 k-points) on 16 vCPUs (AMD EPYC), summing to 63 s.", "BoltzTraP2, band interpolation and Boltzmann transport (11 atoms, 7 bands, 581 irreducible k-points): 6 s on 4 vCPUs (Intel Xeon).", "Together these used 17 vCPU-minutes."]}}